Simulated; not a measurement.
{"formula": "BaFeRuAs2", "space_group": "I-4m2", "property": "magnetic ground state among collinear orders", "method": {"name": "r²SCAN", "program": "our DFT code", "known_error": "On metals of V to Ni other than oxides and halides in our tests, it told rightly whether a magnet has a net moment or is an antiferromagnet in 82 of 96, made strong magnets' net moments 14% too large on average, and gave moments to 13 of 22 that have no magnetic order. Its competing phases and elements may have used any of our builds. Put on one zero, their energies agreed within 0.13 meV per atom in nine of ten, but about one magnetic run in fifty ended in another state."}, "notes": ["The moments are spins alone, and a site's is that within a sphere whose radius is about 0.4 of its atom's shortest bond.", "r²SCAN puts the magnetic metals Cr, Fe and Co too low in energy beside many of their compounds, so one that has been made can seem unstable, most of all where that element is among its competing phases.", "Plain r²SCAN's moments in the antiferromagnetic metals that we tested were about right where the measured ones are large, but 1 to 2 μB too high where those are about 2 μB or less. Plain r²SCAN also gives moments, small or large, to many metals that have no magnetic order."], "caution": "Some of these results are doubtful; see the notes after them.", "structure": {"cell": {"a": 4.025, "c": 13.068}, "sites": [["Ba", "2a", 0, 0, 0], ["Fe", "2c", 0, 0.5, 0.25], ["Ru", "2d", 0, 0.5, 0.75], ["As", "4e", 0, 0, 0.3538]], "relaxed_in": "r²SCAN", "starting_structure": "a calculated one from the Materials Project"}, "values": {"magnetic_order": "antiferromagnetic", "kind_of_order_is_decided_in_this_method": true, "net_moment_μB_per_formula_unit": 0.0, "site_moments_μB": {"Fe": [2.74, -2.74]}, "list_of_orders": [{"order": "the ground state's order (spins opposed in all of the Fe–Fe pairs at 4.03 Å and half at 7.13 Å)", "energy_meV_per_magnetic_atom": -290}, {"order": "spins opposed in half of the Fe–Fe pairs at 4.03 Å and half at 7.13 Å", "energy_meV_per_magnetic_atom": -153}, {"order": "spins opposed in none of the Fe–Fe pairs at 4.03 Å and all at 7.13 Å", "energy_meV_per_magnetic_atom": -4.2}, {"order": "parallel spins", "energy_meV_per_magnetic_atom": 0}]}, "ground_state": {"method": "r²SCAN", "program": "our DFT code", "energy_above_hull_meV_per_atom": 58}, "repeats": [{"of": "relaxation and ground state", "report": ["VASP relaxed BaFeRuAs₂ again in r²SCAN, from our DFT code's structure but with its own starting spins, with VASP's own PAW files and energies of the elements. Our DFT code's values are in brackets.", "It has space group I-4m2, with a = 4.022 Å (4.025 Å), c = 13.077 Å (13.068 Å), and no atom shifted by more than 0.001 Å within the cell.", "Formation energy: −0.694 eV per atom (−0.690).", "Volume: 21.15 Å³ per atom (21.17).", "Gap: 0.00 eV (0.00).", "Net moment: 0.00 μB per formula unit (0.00).", "Largest site moment: 2.74 μB (2.74).", "Magnetism: antiferromagnetic, with no net moment. Spins are opposed in all of the Fe–Fe pairs at 4.02 Å and in none at 5.69 Å. The spins form alternating (110) layers, 2.8 Å apart. The moments within atomic spheres, whose radii are about 0.4 of each atom's shortest bond and so grow with it, are Fe ±2.74 μB.", "This is the lowest state found from nine collinear starts. On one structure close to the final one, rougher runs with fewer k-points give the states these energies in meV per Fe, by the share of Fe–Fe pairs that are opposed: this order (all at 4.02 Å and half at 7.13 Å), −285; half at 4.02 Å and half at 7.13 Å, −152; none at 4.02 Å and all at 7.13 Å, −4.5; parallel, 0. With each relaxed and with the full k-points, this state lies 240 meV per Fe below parallel spins."], "run_times": {"this_calculation": ["VASP, r²SCAN single point, 11 runs: from 2.5 min (5 atoms, 75 k-points, spin-polarised, light settings) to 29 min (10 atoms, 196 k-points, spin-polarised, light settings) on 4 vCPUs, summing to 91 min.", "VASP, r²SCAN single point, 5 runs (10 atoms, spin-polarised): from 5.8 min (200 k-points, light settings) to 15 min (288 k-points, light settings) on 16 vCPUs, summing to 49 min.", "The learned potential PET-OMat, finite-difference Hessian to precondition DFT's relaxation, 5 runs: from 10 s to 12 s (both of those: 5 atoms) on 4 vCPUs (AMD EPYC), summing to 54 s.", "VASP, r²SCAN relaxation, 3 runs (spin-polarised): from 7.1 min (5 atoms, 243 k-points, 5 steps) to 23 min (10 atoms, 200 k-points, 4 steps) on 16 vCPUs, summing to 51 min.", "VASP, r²SCAN relaxation, 2 runs (5 atoms, 243 k-points): 5.6 min (3 steps) and 9.8 min (5 steps) on 4 vCPUs (AMD EPYC).", "VASP, r²SCAN single point with band energies (10 atoms, 200 k-points, bands at 473 k-points, spin-polarised): 65 min on 16 vCPUs (Intel Xeon).", "Together these used 51 vCPU-hours."]}}], "notes_on_the_results": {"notes": ["By their coarse meshes of k-points, the list's energies can be several meV off.", "Spins are opposed in all of the Fe–Fe pairs at 4.03 Å and in none at 5.69 Å. The spins form alternating (110) layers, 2.8 Å apart.", "This is the lowest state found from nine collinear starts. The list's distances and energies, per Fe, are from rougher runs with fewer k-points, on one structure close to the final one. With the two compared states relaxed and with the full k-points, this state lies 246 meV per Fe below parallel spins."]}}